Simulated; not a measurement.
{"material": "amorphous Ga₀.₉Al₀.₁O₁.₅ on GaN", "family": "amorphous insulators on GaN and silicon carbide", "design": {"channel": "GaN", "host": "Ga", "guest": "Al", "share": 0.1, "nitrogen": 0}, "what": "one periodic stack of amorphous Ga₀.₉Al₀.₁O₁.₅ and GaN(0001), with two interfaces", "formula": "Al5Ga167H18N120O87", "method": "Quenched from the melt with the learned potential PET-MAD, and partly relaxed in r²SCAN with the channel's inner planes held. The barriers use this stack's line-up, HSE06 edges for the channel, and dielectric-dependent PBE0 edges for the vibrating glass. The channel is two mirrored halves, whose backs are capped with hydrogen and face each other across a gap.", "check_against_measurements": {"summary": "Barriers for holes were compared with 18 photoemission values from three groups, mostly of simple oxides on GaN. A change of insulator within one group's values was 0.63 eV off, against 1.03 eV for predicting no change, but among the metal oxides alone it was hardly better than predicting no change. Barriers for electrons failed the same check (1.6 eV off, no better than no change), and oxynitrides, the interface's own dipole and the other properties are unchecked.", "properties": {"barrier for holes": {"bar": "missed, with an error in a change of 0.63 eV, where 0.5 was allowed and predicting no change gives 1.03", "least_change_taken_as_resolved": "0.65 eV"}}, "failed": {"barrier for electrons": "an error in a change of 1.63 eV, against a bar of 0.50 and 1.60 for predicting no change"}}, "known_limit": "Against 12 measured cases on GaN and SiC, ten of this method's conduction edges were within about 0.8 eV, as often high as low. MgO's was about 3 eV too low, and that of an oxide of Al and Ti 1.5 eV too high. So a change in the barrier for electrons between insulators was no better than predicting none.", "caveats": ["By our own rule, a cell is partly crystallised if its cations' strongest Bragg peak is over half a perfect crystal's. Glassy ones have 0.15 to 0.4 of it, and some lie between.", "The hybrid's gaps of these glasses can miss those of real films by about 2 eV either way. Silica's is 9.9 eV against a measured 8.9 (Afanas'ev and Stesmans, 2000), and MgO's barriers on GaN are 2.3 eV for holes and 0.1 for electrons, against a measured 1.2 and 2.8 (Supardan and colleagues, 2019)."], "against_photoemission": "This very pair wasn't compared. In the check's Ga₂O₃ on GaN, the insulator's conduction edge over the channel's valence edge is 0.38 eV below one group's measured value, and the barrier for holes is within 0.1 eV of one group's measured value. This design may miss by another amount.", "quench_ps": 13.8, "partly_crystallised": false, "strongest_bragg_peak_of_the_cations": 0.217, "barriers_ev": {"electrons": 0.992, "holes": 0.785}, "r2scan_gap_at_one_k_point_ev": 1.769, "largest_force_left_ev_angstrom": 0.059, "structure_from_learned_potential": {"lattice_angstrom": [[9.567, 5.524, 0.0], [-9.567, 5.524, 0.0], [0.0, 0.0, 47.326]], "sites_fractional": [["Ga", 0.0052, 0.5034, 0.5939], ["Ga", 0.168, 0.8332, 0.5891], ["Ga", 0.0019, 0.9977, 0.5939], ["Ga", 0.1632, 0.3266, 0.5931], ["Ga", 0.3335, 0.6662, 0.5909], ["Ga", 0.3318, 0.1643, 0.5925], ["Ga", 0.4969, 0.498, 0.5896], ["Ga", 0.666, 0.8314, 0.5923], ["Ga", 0.5052, 0.9995, 0.5958], ["Ga", 0.6593, 0.3276, 0.5938], ["Ga", 0.8286, 0.6657, 0.5928], ["Ga", 0.8325, 0.1714, 0.5946], ["N", 0.1659, 0.6646, 0.5777], ["N", 0.3397, 0.0009, 0.58], ["N", 0.1646, 0.1626, 0.5788], ["N", 0.3271, 0.4952, 0.579], ["N", 0.5014, 0.8352, 0.5789], ["N", 0.4978, 0.3304, 0.5782], ["N", 0.6658, 0.6657, 0.5779], ["N", 0.8357, 0.0035, 0.5816], ["N", 0.666, 0.1651, 0.5798], ["N", 0.8319, 0.4973, 0.5819], ["N", 0.9965, 0.8307, 0.5787], ["N", 0.9995, 0.3342, 0.58], ["Ga", 0.1661, 0.6655, 0.5372], ["Ga", 0.3359, 0.0011, 0.5383], ["Ga", 0.1664, 0.1661, 0.538], ["Ga", 0.3318, 0.4989, 0.5377], ["Ga", 0.5005, 0.8346, 0.5381], ["Ga", 0.5, 0.3324, 0.5376], ["Ga", 0.6671, 0.667, 0.5373], ["Ga", 0.8341, 0.0012, 0.539], ["Ga", 0.6664, 0.166, 0.5386], ["Ga", 0.8331, 0.4993, 0.539], ["Ga", 0.9988, 0.8333, 0.5377], ["Ga", 0.9997, 0.3334, 0.5386], ["N", 0.0, 0.5, 0.5245], ["N", 0.1667, 0.8333, 0.5245], ["N", 0.0, 0.0, 0.5245], ["N", 0.1667, 0.3333, 0.5245], ["N", 0.3333, 0.6667, 0.5245], ["N", 0.3333, 0.1667, 0.5245], ["N", 0.5, 0.5, 0.5245], ["N", 0.6667, 0.8333, 0.5245], ["N", 0.5, 0.0, 0.5245], ["N", 0.6667, 0.3333, 0.5245], ["N", 0.8333, 0.6667, 0.5245], ["N", 0.8333, 0.1667, 0.5245], ["Ga", 0.0, 0.5, 0.4831], ["Ga", 0.1667, 0.8333, 0.4831], ["Ga", 0.0, 0.0, 0.4831], ["Ga", 0.1667, 0.3333, 0.4831], ["Ga", 0.3333, 0.6667, 0.4831], ["Ga", 0.3333, 0.1667, 0.4831], ["Ga", 0.5, 0.5, 0.4831], ["Ga", 0.6667, 0.8333, 0.4831], ["Ga", 0.5, 0.0, 0.4831], ["Ga", 0.6667, 0.3333, 0.4831], ["Ga", 0.8333, 0.6667, 0.4831], ["Ga", 0.8333, 0.1667, 0.4831], ["N", 0.1667, 0.6667, 0.4696], ["N", 0.3333, 1.0, 0.4696], ["N", 0.1667, 0.1667, 0.4696], ["N", 0.3333, 0.5, 0.4696], ["N", 0.5, 0.8333, 0.4696], ["N", 0.5, 0.3333, 0.4696], ["N", 0.6667, 0.6667, 0.4696], ["N", 0.8333, 1.0, 0.4696], ["N", 0.6667, 0.1667, 0.4696], ["N", 0.8333, 0.5, 0.4696], ["N", 0.0, 0.8333, 0.4696], ["N", 1.0, 0.3333, 0.4696], ["Ga", 0.1667, 0.6667, 0.4282], ["Ga", 0.3333, 1.0, 0.4282], ["Ga", 0.1667, 0.1667, 0.4282], ["Ga", 0.3333, 0.5, 0.4282], ["Ga", 0.5, 0.8333, 0.4282], ["Ga", 0.5, 0.3333, 0.4282], ["Ga", 0.6667, 0.6667, 0.4282], ["Ga", 0.8333, 1.0, 0.4282], ["Ga", 0.6667, 0.1667, 0.4282], ["Ga", 0.8333, 0.5, 0.4282], ["Ga", 0.0, 0.8333, 0.4282], ["Ga", 1.0, 0.3333, 0.4282], ["N", 0.0, 0.5, 0.4147], ["N", 0.1667, 0.8333, 0.4147], ["N", 0.0, 0.0, 0.4147], ["N", 0.1667, 0.3333, 0.4147], ["N", 0.3333, 0.6667, 0.4147], ["N", 0.3333, 0.1667, 0.4147], ["N", 0.5, 0.5, 0.4147], ["N", 0.6667, 0.8333, 0.4147], ["N", 0.5, 0.0, 0.4147], ["N", 0.6667, 0.3333, 0.4147], ["N", 0.8333, 0.6667, 0.4147], ["N", 0.8333, 0.1667, 0.4147], ["Ga", 0.0, 0.5, 0.3733], ["Ga", 0.1667, 0.8333, 0.3733], ["Ga", 0.0, 0.0, 0.3733], ["Ga", 0.1667, 0.3333, 0.3733], ["Ga", 0.3333, 0.6667, 0.3733], ["Ga", 0.3333, 0.1667, 0.3733], ["Ga", 0.5, 0.5, 0.3733], ["Ga", 0.6667, 0.8333, 0.3733], ["Ga", 0.5, 0.0, 0.3733], ["Ga", 0.6667, 0.3333, 0.3733], ["Ga", 0.8333, 0.6667, 0.3733], ["Ga", 0.8333, 0.1667, 0.3733], ["N", 0.1667, 0.6667, 0.3598], ["N", 0.3333, 1.0, 0.3598], ["N", 0.1667, 0.1667, 0.3598], ["N", 0.3333, 0.5, 0.3598], ["N", 0.5, 0.8333, 0.3598], ["N", 0.5, 0.3333, 0.3598], ["N", 0.6667, 0.6667, 0.3598], ["N", 0.8333, 1.0, 0.3598], ["N", 0.6667, 0.1667, 0.3598], ["N", 0.8333, 0.5, 0.3598], ["N", 0.0, 0.8333, 0.3598], ["N", 1.0, 0.3333, 0.3598], ["H", 0.3333, 1.0, 0.3383], ["H", 0.1667, 0.1667, 0.3383], ["H", 0.3333, 0.5, 0.3383], ["H", 0.5, 0.8333, 0.3383], ["H", 0.6667, 0.6667, 0.3383], ["H", 0.6667, 0.1667, 0.3383], ["H", 0.8333, 0.5, 0.3383], ["H", 0.0, 0.8333, 0.3383], ["H", 1.0, 0.3333, 0.3383], ["Ga", 0.9961, 0.5102, 0.9986], ["Ga", 0.1722, 0.8396, 0.9962], ["Ga", 0.9991, 0.9988, 0.9996], ["Ga", 0.1653, 0.3323, 0.0003], ["Ga", 0.3333, 0.6684, 0.0061], ["Ga", 0.3346, 0.1686, 0.0021], ["Ga", 0.502, 0.5009, 0.0023], ["Ga", 0.6673, 0.835, 0.0019], ["Ga", 0.5025, 0.0042, 0.0006], ["Ga", 0.6677, 0.3358, 0.9993], ["Ga", 0.8299, 0.6646, 0.0006], ["Ga", 0.8343, 0.1683, 0.9992], ["N", 0.1685, 0.6721, 0.0127], ["N", 0.3354, 0.0017, 0.0137], ["N", 0.1642, 0.1653, 0.014], ["N", 0.3311, 0.4997, 0.0139], ["N", 0.4991, 0.8358, 0.0144], ["N", 0.5009, 0.3347, 0.0146], ["N", 0.6648, 0.6684, 0.0151], ["N", 0.8351, 0.0023, 0.0139], ["N", 0.6697, 0.1686, 0.0134], ["N", 0.83, 0.5011, 0.0149], ["N", 0.0024, 0.833, 0.0119], ["N", 0.0001, 0.3404, 0.0113], ["Ga", 0.165, 0.6677, 0.0549], ["Ga", 0.3331, 0.9995, 0.0547], ["Ga", 0.166, 0.1658, 0.0551], ["Ga", 0.333, 0.4987, 0.0558], ["Ga", 0.5011, 0.8351, 0.0559], ["Ga", 0.501, 0.3332, 0.0553], ["Ga", 0.667, 0.6669, 0.0556], ["Ga", 0.8344, 0.0009, 0.055], ["Ga", 0.6676, 0.1676, 0.0546], ["Ga", 0.8324, 0.4999, 0.0552], ["Ga", 0.0008, 0.8333, 0.0539], ["Ga", 0.9995, 0.3346, 0.0539], ["N", 0.0, 0.5, 0.0684], ["N", 0.1667, 0.8333, 0.0684], ["N", 0.0, 0.0, 0.0684], ["N", 0.1667, 0.3333, 0.0684], ["N", 0.3333, 0.6667, 0.0684], ["N", 0.3333, 0.1667, 0.0684], ["N", 0.5, 0.5, 0.0684], ["N", 0.6667, 0.8333, 0.0684], ["N", 0.5, 0.0, 0.0684], ["N", 0.6667, 0.3333, 0.0684], ["N", 0.8333, 0.6667, 0.0684], ["N", 0.8333, 0.1667, 0.0684], ["Ga", 0.0, 0.5, 0.1098], ["Ga", 0.1667, 0.8333, 0.1098], ["Ga", 0.0, 0.0, 0.1098], ["Ga", 0.1667, 0.3333, 0.1098], ["Ga", 0.3333, 0.6667, 0.1098], ["Ga", 0.3333, 0.1667, 0.1098], ["Ga", 0.5, 0.5, 0.1098], ["Ga", 0.6667, 0.8333, 0.1098], ["Ga", 0.5, 0.0, 0.1098], ["Ga", 0.6667, 0.3333, 0.1098], ["Ga", 0.8333, 0.6667, 0.1098], ["Ga", 0.8333, 0.1667, 0.1098], ["N", 0.1667, 0.6667, 0.1233], ["N", 0.3333, 1.0, 0.1233], ["N", 0.1667, 0.1667, 0.1233], ["N", 0.3333, 0.5, 0.1233], ["N", 0.5, 0.8333, 0.1233], ["N", 0.5, 0.3333, 0.1233], ["N", 0.6667, 0.6667, 0.1233], ["N", 0.8333, 1.0, 0.1233], ["N", 0.6667, 0.1667, 0.1233], ["N", 0.8333, 0.5, 0.1233], ["N", 0.0, 0.8333, 0.1233], ["N", 1.0, 0.3333, 0.1233], ["Ga", 0.1667, 0.6667, 0.1646], ["Ga", 0.3333, 1.0, 0.1646], ["Ga", 0.1667, 0.1667, 0.1646], ["Ga", 0.3333, 0.5, 0.1646], ["Ga", 0.5, 0.8333, 0.1646], ["Ga", 0.5, 0.3333, 0.1646], ["Ga", 0.6667, 0.6667, 0.1646], ["Ga", 0.8333, 1.0, 0.1646], ["Ga", 0.6667, 0.1667, 0.1646], ["Ga", 0.8333, 0.5, 0.1646], ["Ga", 0.0, 0.8333, 0.1646], ["Ga", 1.0, 0.3333, 0.1646], ["N", 0.0, 0.5, 0.1782], ["N", 0.1667, 0.8333, 0.1782], ["N", 0.0, 0.0, 0.1782], ["N", 0.1667, 0.3333, 0.1782], ["N", 0.3333, 0.6667, 0.1782], ["N", 0.3333, 0.1667, 0.1782], ["N", 0.5, 0.5, 0.1782], ["N", 0.6667, 0.8333, 0.1782], ["N", 0.5, 0.0, 0.1782], ["N", 0.6667, 0.3333, 0.1782], ["N", 0.8333, 0.6667, 0.1782], ["N", 0.8333, 0.1667, 0.1782], ["Ga", 0.0, 0.5, 0.2195], ["Ga", 0.1667, 0.8333, 0.2195], ["Ga", 0.0, 0.0, 0.2195], ["Ga", 0.1667, 0.3333, 0.2195], ["Ga", 0.3333, 0.6667, 0.2195], ["Ga", 0.3333, 0.1667, 0.2195], ["Ga", 0.5, 0.5, 0.2195], ["Ga", 0.6667, 0.8333, 0.2195], ["Ga", 0.5, 0.0, 0.2195], ["Ga", 0.6667, 0.3333, 0.2195], ["Ga", 0.8333, 0.6667, 0.2195], ["Ga", 0.8333, 0.1667, 0.2195], ["N", 0.1667, 0.6667, 0.233], ["N", 0.3333, 1.0, 0.233], ["N", 0.1667, 0.1667, 0.233], ["N", 0.3333, 0.5, 0.233], ["N", 0.5, 0.8333, 0.233], ["N", 0.5, 0.3333, 0.233], ["N", 0.6667, 0.6667, 0.233], ["N", 0.8333, 1.0, 0.233], ["N", 0.6667, 0.1667, 0.233], ["N", 0.8333, 0.5, 0.233], ["N", 0.0, 0.8333, 0.233], ["N", 1.0, 0.3333, 0.233], ["H", 0.3333, 1.0, 0.2546], ["H", 0.1667, 0.1667, 0.2546], ["H", 0.3333, 0.5, 0.2546], ["H", 0.5, 0.8333, 0.2546], ["H", 0.6667, 0.6667, 0.2546], ["H", 0.6667, 0.1667, 0.2546], ["H", 0.8333, 0.5, 0.2546], ["H", 0.0, 0.8333, 0.2546], ["H", 1.0, 0.3333, 0.2546], ["O", 0.1931, 0.1021, 0.8718], ["O", 0.1728, 0.2917, 0.7798], ["Ga", 0.0043, 0.163, 0.9425], ["O", 0.894, 0.6256, 0.8679], ["Ga", 0.3329, 0.6366, 0.9019], ["Al", 0.0813, 0.7092, 0.8525], ["O", 0.1654, 0.4938, 0.8105], ["O", 0.9223, 0.7917, 0.7183], ["O", 0.4743, 0.3136, 0.8579], ["O", 0.9347, 0.4841, 0.9161], ["Ga", 0.6531, 0.1312, 0.7132], ["Ga", 0.6211, 0.6648, 0.8302], ["Ga", 0.1957, 0.5271, 0.7385], ["O", 0.6004, 0.5536, 0.7221], ["O", 0.485, 0.4997, 0.9634], ["Ga", 0.8457, 0.3993, 0.754], ["O", 0.1747, 0.6713, 0.7214], ["Ga", 0.6157, 0.6654, 0.9438], ["Ga", 0.8499, 0.6001, 0.8034], ["Ga", 0.7691, 0.6581, 0.7386], ["O", 0.7146, 0.8261, 0.809], ["Ga", 0.3453, 0.3332, 0.9467], ["O", 0.9784, 0.7487, 0.9212], ["Ga", 0.3263, 0.3181, 0.7122], ["Ga", 0.2684, 0.1874, 0.7801], ["Ga", 0.7899, 0.0049, 0.8246], ["O", 0.0078, 0.7478, 0.821], ["Ga", 0.5293, 0.8052, 0.7628], ["O", 0.5442, 0.6964, 0.6745], ["O", 0.1935, 0.9403, 0.7164], ["O", 0.3159, 0.4778, 0.7197], ["O", 0.6966, 0.2081, 0.7503], ["Ga", 0.3717, 0.0389, 0.9444], ["Ga", 0.6623, 0.9939, 0.9443], ["O", 0.9817, 0.5883, 0.9653], ["O", 0.4758, 0.2816, 0.7181], ["O", 0.3735, 0.3373, 0.9094], ["O", 0.6619, 0.2578, 0.6858], ["Ga", 0.5322, 0.3242, 0.8939], ["O", 0.1604, 0.2859, 0.8462], ["O", 0.1851, 0.0602, 0.8114], ["O", 0.1744, 0.7794, 0.7749], ["O", 0.3209, 0.1773, 0.631], ["Ga", 0.6146, 0.1643, 0.8478], ["O", 0.2569, 0.7584, 0.8315], ["O", 0.3288, 0.6204, 0.7702], ["Ga", 0.052, 1.0, 0.7255], ["Ga", 0.0623, 0.7501, 0.7109], ["Al", 0.6665, 0.1785, 0.6513], ["O", 0.3362, 0.6881, 0.629], ["Ga", 0.0016, 0.8125, 0.6458], ["Ga", 0.8776, 0.455, 0.8792], ["O", 0.0291, 0.9851, 0.6331], ["O", 0.787, 0.6769, 0.9629], ["Ga", 0.0083, 0.3454, 0.6489], ["Ga", 0.534, 0.3549, 0.8217], ["O", 0.8674, 0.4592, 0.7896], ["Ga", 0.2125, 0.2801, 0.8857], ["O", 0.0257, 0.955, 0.7673], ["Ga", 0.9255, 0.1399, 0.6962], ["O", 0.6448, 0.8021, 0.6303], ["O", 0.1183, 0.2804, 0.6316], ["O", 0.5133, 0.9311, 0.7843], ["O", 0.3461, 0.801, 0.6731], ["Al", 0.6414, 0.4066, 0.703], ["O", 0.243, 0.4733, 0.8825], ["O", 0.4487, 0.7758, 0.8754], ["O", 0.013, 0.324, 0.6861], ["O", 0.2492, 0.6721, 0.9305], ["O", 0.7354, 0.0641, 0.6896], ["Ga", 0.4989, 0.8125, 0.6498], ["O", 0.0464, 0.7171, 0.673], ["O", 0.3838, 0.1065, 0.7692], ["O", 0.3191, 0.2929, 0.6744], ["O", 0.4645, 0.0095, 0.721], ["O", 0.0139, 0.3863, 0.7495], ["O", 0.1723, 0.3047, 0.9616], ["O", 0.4383, 0.5952, 0.8231], ["O", 0.9299, 0.0168, 0.8447], ["O", 0.8383, 0.14, 0.96], ["Ga", 0.3516, 0.8252, 0.7107], ["O", 0.6399, 0.0107, 0.8405], ["O", 0.6826, 0.5377, 0.8229], ["Ga", 0.4324, 0.8714, 0.8462], ["O", 0.6887, 0.807, 0.7511], ["O", 0.1538, 0.8179, 0.6273], ["O", 0.5502, 0.0031, 0.6356], ["O", 0.2287, 0.1707, 0.7374], ["O", 0.4292, 0.0332, 0.854], ["O", 0.3526, 0.1821, 0.9632], ["O", 0.213, 0.8809, 0.9584], ["Al", 0.9092, 0.827, 0.9413], ["Ga", 0.4987, 0.6326, 0.7101], ["Ga", 0.6229, 0.8159, 0.8918], ["O", 0.641, 0.8306, 0.9636], ["O", 0.465, 0.7656, 0.7258], ["Ga", 0.9954, 0.2148, 0.765], ["O", 0.6818, 0.347, 0.9617], ["O", 0.8609, 0.077, 0.788], ["O", 0.8223, 0.6886, 0.6326], ["Ga", 0.0899, 0.6752, 0.9299], ["O", 0.7714, 0.7892, 0.9174], ["O", 0.7932, 0.4904, 0.7273], ["Ga", 0.8341, 0.8859, 0.7767], ["O", 0.4175, 0.1147, 0.9089], ["O", 0.1803, 0.8246, 0.8798], ["O", 0.0498, 0.5165, 0.6335], ["O", 0.4112, 0.356, 0.7957], ["Ga", 0.1545, 0.4523, 0.8481], ["O", 0.6792, 0.4953, 0.9115], ["O", 0.6791, 0.9853, 0.9076], ["Ga", 0.3585, 0.0943, 0.7302], ["Ga", 0.2242, 0.6751, 0.7962], ["Ga", 0.8069, 0.4909, 0.9407], ["Ga", 0.7905, 0.6712, 0.89], ["Ga", 0.4758, 0.3351, 0.6483], ["O", 0.8252, 0.6981, 0.7751], ["O", 0.8291, 0.2221, 0.6334], ["O", 0.037, 0.5214, 0.857], ["Ga", 0.2904, 0.0131, 0.8788], ["O", 0.5972, 0.2271, 0.8118], ["O", 0.7043, 0.2973, 0.8751], ["O", 0.5017, 0.6634, 0.9161], ["O", 0.5175, 0.0156, 0.9611], ["O", 0.0457, 0.0702, 0.6862], ["Ga", 0.5505, 0.1113, 0.7791], ["O", 0.6071, 0.2803, 0.6316], ["O", 0.6821, 0.7223, 0.8671], ["Ga", 0.6398, 0.6388, 0.6492], ["O", 0.0529, 0.1984, 0.9074], ["O", 0.985, 0.9904, 0.9594], ["O", 0.9499, 0.1002, 0.7335], ["Al", 0.1068, 0.1053, 0.8403], ["Ga", 0.1617, 0.1572, 0.653], ["Ga", 0.3147, 0.4648, 0.7979], ["O", 0.6216, 0.4773, 0.6711], ["Ga", 0.1092, 0.8821, 0.7924], ["Ga", 0.1887, 0.6977, 0.6489], ["O", 0.5, 0.4925, 0.6279]]}, "structure_after_r2scan": {"lattice_angstrom": [[9.567, 5.524, 0.0], [-9.567, 5.524, 0.0], [0.0, 0.0, 47.326]], "sites_fractional": [["Ga", 0.0053, 0.5026, 0.5941], ["Ga", 0.1677, 0.8323, 0.5892], ["Ga", 0.0021, 0.9972, 0.594], ["Ga", 0.1628, 0.3256, 0.5932], ["Ga", 0.3334, 0.6659, 0.5909], ["Ga", 0.3318, 0.1642, 0.5924], ["Ga", 0.4972, 0.4977, 0.5897], ["Ga", 0.6656, 0.8306, 0.5925], ["Ga", 0.505, 0.9985, 0.5957], ["Ga", 0.6591, 0.327, 0.5937], ["Ga", 0.8288, 0.6656, 0.593], ["Ga", 0.832, 0.1707, 0.5944], ["N", 0.1658, 0.664, 0.5777], ["N", 0.3393, 0.0003, 0.58], ["N", 0.1645, 0.1621, 0.5787], ["N", 0.3272, 0.4948, 0.5791], ["N", 0.5015, 0.8346, 0.5788], ["N", 0.4979, 0.3302, 0.5781], ["N", 0.6661, 0.6655, 0.578], ["N", 0.8354, 0.0027, 0.5816], ["N", 0.6657, 0.1646, 0.5796], ["N", 0.8321, 0.4972, 0.5819], ["N", 0.9965, 0.8303, 0.5787], ["N", 0.9994, 0.3336, 0.5799], ["Ga", 0.1661, 0.6655, 0.5373], ["Ga", 0.3359, 0.001, 0.5384], ["Ga", 0.1663, 0.1661, 0.538], ["Ga", 0.3317, 0.4989, 0.5379], ["Ga", 0.5005, 0.8346, 0.5381], ["Ga", 0.5, 0.3325, 0.5376], ["Ga", 0.6672, 0.6671, 0.5375], ["Ga", 0.8341, 0.0011, 0.5391], ["Ga", 0.6662, 0.1659, 0.5386], ["Ga", 0.8332, 0.4995, 0.5392], ["Ga", 0.9988, 0.8332, 0.5378], ["Ga", 0.9998, 0.3334, 0.5386], ["N", 0.0, 0.5, 0.5245], ["N", 0.1667, 0.8333, 0.5245], ["N", 0.0, 0.0, 0.5245], ["N", 0.1667, 0.3333, 0.5245], ["N", 0.3333, 0.6667, 0.5245], ["N", 0.3333, 0.1667, 0.5245], ["N", 0.5, 0.5, 0.5245], ["N", 0.6667, 0.8333, 0.5245], ["N", 0.5, 0.0, 0.5245], ["N", 0.6667, 0.3333, 0.5245], ["N", 0.8333, 0.6667, 0.5245], ["N", 0.8333, 0.1667, 0.5245], ["Ga", 0.0, 0.5, 0.4831], ["Ga", 0.1667, 0.8333, 0.4831], ["Ga", 0.0, 0.0, 0.4831], ["Ga", 0.1667, 0.3333, 0.4831], ["Ga", 0.3333, 0.6667, 0.4831], ["Ga", 0.3333, 0.1667, 0.4831], ["Ga", 0.5, 0.5, 0.4831], ["Ga", 0.6667, 0.8333, 0.4831], ["Ga", 0.5, 0.0, 0.4831], ["Ga", 0.6667, 0.3333, 0.4831], ["Ga", 0.8333, 0.6667, 0.4831], ["Ga", 0.8333, 0.1667, 0.4831], ["N", 0.1667, 0.6667, 0.4696], ["N", 0.3333, 1.0, 0.4696], ["N", 0.1667, 0.1667, 0.4696], ["N", 0.3333, 0.5, 0.4696], ["N", 0.5, 0.8333, 0.4696], ["N", 0.5, 0.3333, 0.4696], ["N", 0.6667, 0.6667, 0.4696], ["N", 0.8333, 1.0, 0.4696], ["N", 0.6667, 0.1667, 0.4696], ["N", 0.8333, 0.5, 0.4696], ["N", 0.0, 0.8333, 0.4696], ["N", 1.0, 0.3333, 0.4696], ["Ga", 0.1667, 0.6667, 0.4282], ["Ga", 0.3333, 1.0, 0.4282], ["Ga", 0.1667, 0.1667, 0.4282], ["Ga", 0.3333, 0.5, 0.4282], ["Ga", 0.5, 0.8333, 0.4282], ["Ga", 0.5, 0.3333, 0.4282], ["Ga", 0.6667, 0.6667, 0.4282], ["Ga", 0.8333, 1.0, 0.4282], ["Ga", 0.6667, 0.1667, 0.4282], ["Ga", 0.8333, 0.5, 0.4282], ["Ga", 0.0, 0.8333, 0.4282], ["Ga", 1.0, 0.3333, 0.4282], ["N", 0.0, 0.5, 0.4147], ["N", 0.1667, 0.8333, 0.4147], ["N", 0.0, 0.0, 0.4147], ["N", 0.1667, 0.3333, 0.4147], ["N", 0.3333, 0.6667, 0.4147], ["N", 0.3333, 0.1667, 0.4147], ["N", 0.5, 0.5, 0.4147], ["N", 0.6667, 0.8333, 0.4147], ["N", 0.5, 0.0, 0.4147], ["N", 0.6667, 0.3333, 0.4147], ["N", 0.8333, 0.6667, 0.4147], ["N", 0.8333, 0.1667, 0.4147], ["Ga", 0.0, 0.5, 0.3733], ["Ga", 0.1667, 0.8333, 0.3733], ["Ga", 0.0, 0.0, 0.3733], ["Ga", 0.1667, 0.3333, 0.3733], ["Ga", 0.3333, 0.6667, 0.3733], ["Ga", 0.3333, 0.1667, 0.3733], ["Ga", 0.5, 0.5, 0.3733], ["Ga", 0.6667, 0.8333, 0.3733], ["Ga", 0.5, 0.0, 0.3733], ["Ga", 0.6667, 0.3333, 0.3733], ["Ga", 0.8333, 0.6667, 0.3733], ["Ga", 0.8333, 0.1667, 0.3733], ["N", 0.1667, 0.6667, 0.3598], ["N", 0.3333, 1.0, 0.3598], ["N", 0.1667, 0.1667, 0.3598], ["N", 0.3333, 0.5, 0.3598], ["N", 0.5, 0.8333, 0.3598], ["N", 0.5, 0.3333, 0.3598], ["N", 0.6667, 0.6667, 0.3598], ["N", 0.8333, 1.0, 0.3598], ["N", 0.6667, 0.1667, 0.3598], ["N", 0.8333, 0.5, 0.3598], ["N", 0.0, 0.8333, 0.3598], ["N", 1.0, 0.3333, 0.3598], ["H", 0.3333, 1.0, 0.3383], ["H", 0.1667, 0.1667, 0.3383], ["H", 0.3333, 0.5, 0.3383], ["H", 0.5, 0.8333, 0.3383], ["H", 0.6667, 0.6667, 0.3383], ["H", 0.6667, 0.1667, 0.3383], ["H", 0.8333, 0.5, 0.3383], ["H", 0.0, 0.8333, 0.3383], ["H", 1.0, 0.3333, 0.3383], ["Ga", 0.9968, 0.5104, 0.9982], ["Ga", 0.1735, 0.8398, 0.9961], ["Ga", 1.0, 0.9983, 0.9992], ["Ga", 0.1665, 0.3326, 0.9998], ["Ga", 0.3343, 0.6688, 0.0055], ["Ga", 0.3352, 0.1683, 0.0016], ["Ga", 0.5029, 0.5008, 0.0021], ["Ga", 0.6682, 0.8352, 0.0018], ["Ga", 0.5036, 0.0042, 0.0001], ["Ga", 0.6686, 0.3352, 0.9991], ["Ga", 0.8307, 0.6651, 0.0005], ["Ga", 0.8355, 0.1683, 0.9987], ["N", 0.169, 0.6721, 0.0126], ["N", 0.3368, 0.0021, 0.0136], ["N", 0.1651, 0.1653, 0.0137], ["N", 0.332, 0.5, 0.0137], ["N", 0.5001, 0.8361, 0.0143], ["N", 0.5019, 0.3346, 0.0144], ["N", 0.6653, 0.6685, 0.015], ["N", 0.8364, 0.0025, 0.0138], ["N", 0.671, 0.1684, 0.0133], ["N", 0.8309, 0.5014, 0.0147], ["N", 0.0036, 0.8332, 0.012], ["N", 0.0013, 0.3404, 0.0111], ["Ga", 0.1651, 0.6677, 0.0546], ["Ga", 0.3334, 0.9997, 0.0546], ["Ga", 0.1661, 0.1657, 0.0548], ["Ga", 0.333, 0.4988, 0.0555], ["Ga", 0.5011, 0.8351, 0.0557], ["Ga", 0.5011, 0.3332, 0.0551], ["Ga", 0.667, 0.6669, 0.0555], ["Ga", 0.8346, 0.001, 0.0548], ["Ga", 0.6677, 0.1675, 0.0544], ["Ga", 0.8324, 0.4999, 0.0549], ["Ga", 0.0009, 0.8334, 0.0538], ["Ga", 0.9995, 0.3345, 0.0537], ["N", 0.0, 0.5, 0.0684], ["N", 0.1667, 0.8333, 0.0684], ["N", 0.0, 0.0, 0.0684], ["N", 0.1667, 0.3333, 0.0684], ["N", 0.3333, 0.6667, 0.0684], ["N", 0.3333, 0.1667, 0.0684], ["N", 0.5, 0.5, 0.0684], ["N", 0.6667, 0.8333, 0.0684], ["N", 0.5, 0.0, 0.0684], ["N", 0.6667, 0.3333, 0.0684], ["N", 0.8333, 0.6667, 0.0684], ["N", 0.8333, 0.1667, 0.0684], ["Ga", 0.0, 0.5, 0.1098], ["Ga", 0.1667, 0.8333, 0.1098], ["Ga", 0.0, 0.0, 0.1098], ["Ga", 0.1667, 0.3333, 0.1098], ["Ga", 0.3333, 0.6667, 0.1098], ["Ga", 0.3333, 0.1667, 0.1098], ["Ga", 0.5, 0.5, 0.1098], ["Ga", 0.6667, 0.8333, 0.1098], ["Ga", 0.5, 0.0, 0.1098], ["Ga", 0.6667, 0.3333, 0.1098], ["Ga", 0.8333, 0.6667, 0.1098], ["Ga", 0.8333, 0.1667, 0.1098], ["N", 0.1667, 0.6667, 0.1233], ["N", 0.3333, 1.0, 0.1233], ["N", 0.1667, 0.1667, 0.1233], ["N", 0.3333, 0.5, 0.1233], ["N", 0.5, 0.8333, 0.1233], ["N", 0.5, 0.3333, 0.1233], ["N", 0.6667, 0.6667, 0.1233], ["N", 0.8333, 1.0, 0.1233], ["N", 0.6667, 0.1667, 0.1233], ["N", 0.8333, 0.5, 0.1233], ["N", 0.0, 0.8333, 0.1233], ["N", 1.0, 0.3333, 0.1233], ["Ga", 0.1667, 0.6667, 0.1646], ["Ga", 0.3333, 1.0, 0.1646], ["Ga", 0.1667, 0.1667, 0.1646], ["Ga", 0.3333, 0.5, 0.1646], ["Ga", 0.5, 0.8333, 0.1646], ["Ga", 0.5, 0.3333, 0.1646], ["Ga", 0.6667, 0.6667, 0.1646], ["Ga", 0.8333, 1.0, 0.1646], ["Ga", 0.6667, 0.1667, 0.1646], ["Ga", 0.8333, 0.5, 0.1646], ["Ga", 0.0, 0.8333, 0.1646], ["Ga", 1.0, 0.3333, 0.1646], ["N", 0.0, 0.5, 0.1782], ["N", 0.1667, 0.8333, 0.1782], ["N", 0.0, 0.0, 0.1782], ["N", 0.1667, 0.3333, 0.1782], ["N", 0.3333, 0.6667, 0.1782], ["N", 0.3333, 0.1667, 0.1782], ["N", 0.5, 0.5, 0.1782], ["N", 0.6667, 0.8333, 0.1782], ["N", 0.5, 0.0, 0.1782], ["N", 0.6667, 0.3333, 0.1782], ["N", 0.8333, 0.6667, 0.1782], ["N", 0.8333, 0.1667, 0.1782], ["Ga", 0.0, 0.5, 0.2195], ["Ga", 0.1667, 0.8333, 0.2195], ["Ga", 0.0, 0.0, 0.2195], ["Ga", 0.1667, 0.3333, 0.2195], ["Ga", 0.3333, 0.6667, 0.2195], ["Ga", 0.3333, 0.1667, 0.2195], ["Ga", 0.5, 0.5, 0.2195], ["Ga", 0.6667, 0.8333, 0.2195], ["Ga", 0.5, 0.0, 0.2195], ["Ga", 0.6667, 0.3333, 0.2195], ["Ga", 0.8333, 0.6667, 0.2195], ["Ga", 0.8333, 0.1667, 0.2195], ["N", 0.1667, 0.6667, 0.233], ["N", 0.3333, 1.0, 0.233], ["N", 0.1667, 0.1667, 0.233], ["N", 0.3333, 0.5, 0.233], ["N", 0.5, 0.8333, 0.233], ["N", 0.5, 0.3333, 0.233], ["N", 0.6667, 0.6667, 0.233], ["N", 0.8333, 1.0, 0.233], ["N", 0.6667, 0.1667, 0.233], ["N", 0.8333, 0.5, 0.233], ["N", 0.0, 0.8333, 0.233], ["N", 1.0, 0.3333, 0.233], ["H", 0.3333, 1.0, 0.2546], ["H", 0.1667, 0.1667, 0.2546], ["H", 0.3333, 0.5, 0.2546], ["H", 0.5, 0.8333, 0.2546], ["H", 0.6667, 0.6667, 0.2546], ["H", 0.6667, 0.1667, 0.2546], ["H", 0.8333, 0.5, 0.2546], ["H", 0.0, 0.8333, 0.2546], ["H", 1.0, 0.3333, 0.2546], ["O", 0.1945, 0.095, 0.8719], ["O", 0.1746, 0.2876, 0.7792], ["Ga", 0.0079, 0.162, 0.9422], ["O", 0.8936, 0.6197, 0.8675], ["Ga", 0.3358, 0.6339, 0.9018], ["Al", 0.0814, 0.702, 0.8524], ["O", 0.1654, 0.4867, 0.8107], ["O", 0.9212, 0.786, 0.7183], ["O", 0.4736, 0.31, 0.858], ["O", 0.9381, 0.4794, 0.9153], ["Ga", 0.6537, 0.1265, 0.7131], ["Ga", 0.6219, 0.66, 0.8304], ["Ga", 0.1941, 0.5214, 0.7386], ["O", 0.6007, 0.5494, 0.722], ["O", 0.4884, 0.499, 0.9632], ["Ga", 0.8455, 0.3934, 0.7542], ["O", 0.1726, 0.6635, 0.7209], ["Ga", 0.6196, 0.6669, 0.9441], ["Ga", 0.8496, 0.5946, 0.8038], ["Ga", 0.7694, 0.6505, 0.7389], ["O", 0.7201, 0.8223, 0.8099], ["Ga", 0.3487, 0.3333, 0.9463], ["O", 0.9778, 0.7444, 0.9205], ["Ga", 0.3269, 0.3147, 0.7125], ["Ga", 0.2695, 0.1829, 0.7803], ["Ga", 0.7922, 0.0014, 0.8248], ["O", 0.0081, 0.7426, 0.8212], ["Ga", 0.5248, 0.7977, 0.7633], ["O", 0.5417, 0.6918, 0.6749], ["O", 0.1941, 0.9337, 0.7165], ["O", 0.3149, 0.4739, 0.7197], ["O", 0.696, 0.2034, 0.7503], ["Ga", 0.372, 0.0364, 0.9443], ["Ga", 0.6645, 0.9939, 0.9438], ["O", 0.9809, 0.5827, 0.9643], ["O", 0.4754, 0.2767, 0.7174], ["O", 0.3785, 0.3347, 0.9092], ["O", 0.662, 0.2532, 0.6856], ["Ga", 0.5354, 0.3196, 0.8936], ["O", 0.1682, 0.2835, 0.8459], ["O", 0.1844, 0.0549, 0.8112], ["O", 0.1707, 0.7712, 0.7748], ["O", 0.3206, 0.1782, 0.6307], ["Ga", 0.6126, 0.1566, 0.8479], ["O", 0.2563, 0.7513, 0.8314], ["O", 0.3263, 0.6152, 0.7701], ["Ga", 0.0524, 0.9941, 0.7259], ["Ga", 0.0611, 0.7439, 0.7113], ["Al", 0.6645, 0.1775, 0.651], ["O", 0.3362, 0.6899, 0.6289], ["Ga", 0.0015, 0.8118, 0.6465], ["Ga", 0.8762, 0.4489, 0.8787], ["O", 0.031, 0.9841, 0.6329], ["O", 0.7896, 0.68, 0.9631], ["Ga", 0.0058, 0.3415, 0.649], ["Ga", 0.5339, 0.3494, 0.822], ["O", 0.8705, 0.4563, 0.7896], ["Ga", 0.2186, 0.277, 0.8854], ["O", 0.024, 0.9476, 0.7672], ["Ga", 0.9259, 0.1335, 0.6965], ["O", 0.6419, 0.7988, 0.6303], ["O", 0.1161, 0.2772, 0.6314], ["O", 0.5113, 0.9256, 0.7845], ["O", 0.3455, 0.8, 0.6734], ["Al", 0.6418, 0.4023, 0.703], ["O", 0.2448, 0.4697, 0.8827], ["O", 0.4514, 0.7709, 0.875], ["O", 0.0113, 0.317, 0.686], ["O", 0.2509, 0.6707, 0.9302], ["O", 0.7362, 0.0572, 0.6901], ["Ga", 0.498, 0.8105, 0.6504], ["O", 0.0458, 0.7143, 0.6731], ["O", 0.3853, 0.1027, 0.7692], ["O", 0.3184, 0.2924, 0.6744], ["O", 0.4652, 0.0067, 0.7204], ["O", 0.0127, 0.3797, 0.7493], ["O", 0.1753, 0.3053, 0.9612], ["O", 0.4415, 0.5948, 0.8219], ["O", 0.9332, 0.0177, 0.8451], ["O", 0.8414, 0.1402, 0.9595], ["Ga", 0.3493, 0.8215, 0.7111], ["O", 0.6402, 0.0053, 0.8402], ["O", 0.6821, 0.532, 0.823], ["Ga", 0.4332, 0.8643, 0.8457], ["O", 0.6843, 0.7996, 0.7519], ["O", 0.1502, 0.8129, 0.6273], ["O", 0.5501, 0.0019, 0.6354], ["O", 0.2295, 0.165, 0.7373], ["O", 0.4271, 0.025, 0.8536], ["O", 0.3538, 0.1807, 0.9628], ["O", 0.2127, 0.8793, 0.9582], ["Al", 0.9121, 0.8255, 0.9411], ["Ga", 0.4991, 0.6298, 0.7108], ["Ga", 0.6255, 0.8126, 0.8918], ["O", 0.6429, 0.8317, 0.9635], ["O", 0.464, 0.7626, 0.7259], ["Ga", 0.9957, 0.2093, 0.7653], ["O", 0.683, 0.3415, 0.9614], ["O", 0.8605, 0.0716, 0.788], ["O", 0.8223, 0.6899, 0.6327], ["Ga", 0.0902, 0.6709, 0.9288], ["O", 0.7735, 0.788, 0.9173], ["O", 0.7936, 0.4847, 0.7272], ["Ga", 0.8321, 0.8787, 0.7769], ["O", 0.4183, 0.1079, 0.9086], ["O", 0.1801, 0.8151, 0.8802], ["O", 0.0507, 0.5136, 0.6334], ["O", 0.4123, 0.3512, 0.7957], ["Ga", 0.1557, 0.4467, 0.8484], ["O", 0.6841, 0.4903, 0.9111], ["O", 0.6805, 0.9832, 0.9071], ["Ga", 0.3592, 0.0904, 0.7302], ["Ga", 0.2208, 0.6672, 0.7963], ["Ga", 0.8092, 0.4822, 0.9401], ["Ga", 0.7935, 0.6679, 0.8903], ["Ga", 0.4753, 0.3341, 0.6487], ["O", 0.8242, 0.6913, 0.7752], ["O", 0.8274, 0.2211, 0.633], ["O", 0.0353, 0.5135, 0.8565], ["Ga", 0.29, 0.0043, 0.879], ["O", 0.5976, 0.2223, 0.812], ["O", 0.702, 0.291, 0.8751], ["O", 0.5036, 0.6608, 0.9163], ["O", 0.5186, 0.0139, 0.9607], ["O", 0.0461, 0.0641, 0.6861], ["Ga", 0.5505, 0.1061, 0.7795], ["O", 0.6057, 0.2789, 0.6312], ["O", 0.6837, 0.7174, 0.8673], ["Ga", 0.6398, 0.6373, 0.6497], ["O", 0.0591, 0.194, 0.9072], ["O", 0.9876, 0.9894, 0.9592], ["O", 0.9513, 0.0952, 0.7336], ["Al", 0.1094, 0.1013, 0.8405], ["Ga", 0.1619, 0.1561, 0.6531], ["Ga", 0.3147, 0.4587, 0.798], ["O", 0.6237, 0.4748, 0.671], ["Ga", 0.1078, 0.876, 0.7924], ["Ga", 0.1878, 0.6958, 0.6494], ["O", 0.5023, 0.4915, 0.6279]]}, "definitions": "The barrier for holes is the channel's valence edge less the insulator's, and that for electrons is the insulator's conduction edge less the channel's. By our own rule, the glass's valence edge passes over one filled level for every 20 anions, which in oxides usually puts it 0.2 to 0.7 eV under the highest, and with nitrogen can put it further. Its conduction edge passes over up to as many empty levels that are spread over fewer than ten atoms.", "run_times": ["r²SCAN and HSE06 on the channel's crystal (4 atoms): 11 s on 16 vCPUs (Intel Xeon).", "melt, quench and vibrations of the glass with PET-MAD, 6 runs (125 atoms): 2,692 to 2,818 s each on 4 vCPUs (AMD EPYC).", "r²SCAN relaxation of the glass in the DFT code, 6 runs (125 atoms): 127 to 565 s each on 16 vCPUs (AMD EPYC, Intel Xeon).", "levels of the glass in the DFT code, once with HSE06 and twice with dielectric-dependent PBE0, 6 runs (125 atoms): 370 to 1,237 s each on 16 vCPUs (AMD EPYC, Intel Xeon).", "melt and quench of the insulator on the channel with PET-MAD, 10 runs (307 atoms): 1,261 to 2,136 s each on 16 vCPUs (AMD EPYC).", "r²SCAN relaxation of the stack in the DFT code, 10 runs (397 atoms): 317 to 622 s each on 16 vCPUs (AMD EPYC, Intel Xeon)."]}